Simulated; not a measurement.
{"formula": "Sr2PdZn2P3", "space_group": "P6_3/mmc", "property": "optical response and colour of a metal", "method": {"name": "r²SCAN", "program": "dft", "known_error": "In our tests on 21 metals, its reflectance near 633 nm missed the measured one by 4 percentage points in the median, but by 19 to 28 in copper, TiN and AuAl₂, and in an earlier test by 38 in VN."}, "notes": ["The spectrum is that of independent particles, without local fields or spin–orbit coupling. The free electrons' damping isn't calculated, but taken as 0.1 eV. The transitions between bands are smeared by 0.1 eV, and their lifetimes, which would smooth peaks and dips, are left out.", "A reflectance is a flat surface's at normal incidence, and the colour is that of its mirror reflection in daylight. They and ε are means over polarisations. The film is free-standing and has that mean ε, and the sunlight is AM1.5G. The sphere is far smaller than the wavelength, and a value for a range is a mean over photon energy.", "The lowest plasmon is taken as the first energy at which ε₁ rises through zero with an ε₂ under 2, or under 5 if that zero is sharp. The strongest peak of energy loss can lie far higher. Over 8 eV ε₁ often grazes zero, so the plasmon can be many eV wide, and another zero could have counted. Its energy hasn't been tested against measurement."], "values": {"unscreened_plasma_energy_of_free_electrons_eV": 2.98, "least_unscreened_plasma_energy_over_polarisations_eV": 0.18, "polarisation_of_plasmon_and_onset": "across c", "lowest_plasmon_eV": 14.2, "interband_onset_eV": 0.66, "reflectance_percent": {"450 nm": 34, "550 nm": 30, "633 nm": 32, "650 nm": 32}, "permittivity_at_633_nm": {"ε1": 10, "ε2": 5.4}, "interband_ε2": {"0.5 eV": 0.23, "0.75 eV": 2.0, "1 eV": 8.1, "1.25 eV": 2.8, "1.5 eV": 1.5, "2 eV": 5.6, "3 eV": 12, "5 eV": 9.0}, "colour_CIELAB": {"L*": 62, "a*": 4, "b*": -4, "C*": 6}, "sunlight_absorbed_by_an_opaque_piece_percent": 66, "daylight_through_a_10_nm_film_percent": 55, "width_of_hyperbolic_range_eV": 0.44, "absorption_of_a_small_sphere_in_water_um2_per_um3": {"400 to 700 nm": 7.9, "700 to 1350 nm": 7.8}, "mean_interband_ε2_from_800_to_2500_nm": 3.5}, "structure": {"cell": {"a": 4.106, "c": 23.131}, "sites": [["Sr", "4e", 0, 0, 0.1533], ["Pd", "2c", "1/3", "2/3", 0.25], ["Zn", "4f", "1/3", "2/3", 0.5396], ["P", "2d", "1/3", "2/3", 0.75], ["P", "4f", "1/3", "2/3", 0.0686]], "relaxed_in": "r²SCAN", "starting_structure": "a calculated one, made by putting other elements into a structure from the Materials Project or the Crystallography Open Database and relaxing it with the learned potential PET-OMat"}, "ground_state": {"method": "r²SCAN", "program": "dft", "energy_above_hull_meV_per_atom": 3, "magnetic_order": "none"}, "notes_on_the_results": {"notes": ["The free electrons' plasma energy is 2.98 eV (3.6 across c and 0.2 along c). The plasmon is given for light polarised across c, where the crystal conducts best. That polarisation's ε₁ first rises through zero at 0.83 eV, but with an ε₂ of 9.3 that is too damped to count as a plasmon. The lowest zero that is sharp, or has little loss, is the plasmon at 14.20 eV.", "Up to 8 eV, the mean ε₂ of the transitions between bands has local peaks of 8.1 at 1.0 eV, 12 at 3.0 eV, 14 at 3.9 eV and 10 at 5.9 eV. For light polarised across c, the ε₂ of the transitions between bands first reaches 1 at 0.66 eV. A clear window, in which it stays under 1 just above the plasmon, is looked for only where the plasmon lies under 5 eV.", "Between 0.5 and 5 eV, a small sphere of it in water absorbs with its most prominent peak at 1.26 eV, where its cross-section for each volume is 19 μm² per μm³ and ε is −2.1 + 4.4i for the polarisation that absorbs most. By 5 eV that cross-section has risen further, to 44. The sphere's plasmon needs ε₁ near −3.5 and a small ε₂.", "From 0.3 eV, the lowest energy that is looked at, to 0.74 eV the crystal is hyperbolic: ε₁ is negative for one polarisation and positive for another, and in both larger in size than ε₂. The loss matters least at 0.49 eV, where ε is −39 + 11i across c and 10 + 0.22i along c. Its upper end is set by the negative ε₁, and just beyond it ε is −5.1 + 5.9i across c."]}, "run_times": {"this_property": ["r²SCAN single point with independent-particle optics (16 atoms, 242 k-points, 204 bands, k·p interpolation between the k-points): 2.6 min on 4 vCPUs (AMD EPYC)."]}}